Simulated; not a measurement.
{"formula": "SrAcAl3O7", "space_group": "Cmm2", "property": "spin–orbit splittings at the band edges", "method": {"name": "r²SCAN with spin–orbit coupling", "program": "dft", "known_error": "In our tests on 11 semiconductors with no atom heavier than tellurium, r²SCAN's split-off energies were typically 5% under the measured ones (in Carrier and Wei, arXiv:cond-mat/0403409), while its gaps are usually too narrow, and its spin splittings have had only one test against measurement (Sakano et al., arXiv:1205.3005)."}, "notes": ["The bands, and so the gap, were made self-consistent with spin–orbit coupling, with no atom moved.", "Coordinates of k are in the reciprocal axes of the conventional cell.", "The remaining notes are on the crystal's structure and ground state.", "The gap in r²SCAN is typically 20 to 30% too narrow, by our tests."], "structure": {"cell": {"a": 11.136, "b": 11.365, "c": 5.302}, "sites": [["Sr", "4d", 0.16, 0, 0], ["Al", "4c", 0.25, 0.25, 0.4847], ["Al", "4d", 0.355, 0, 0.4529], ["Al", "4e", 0, 0.1395, 0.525], ["Ac", "4e", 0, 0.3347, 0.9828], ["O", "2a", 0, 0, 0.6581], ["O", "2b", 0, 0.5, 0.3207], ["O", "4d", 0.3615, 0, 0.7803], ["O", "4e", 0, 0.1424, 0.1988], ["O", "8f", 0.1243, 0.2109, 0.6704], ["O", "8f", 0.2077, 0.3743, 0.3038]], "relaxed_in": "r²SCAN", "starting_structure": "a guess, made by putting other elements into another crystal's structure, and relaxing or resizing it with learned potentials"}, "values": {"r²SCAN_gap_without_the_coupling_eV": 4.81, "r²SCAN_gap_with_the_coupling_eV": 4.76, "valence_top_at": "near k = (0.9, 0, 0.5)", "conduction_bottom_at": "Γ", "valence_spin_splitting_meV": 7, "valence_spin_splitting_coefficient_α_eV_Å": 0.06, "conduction_spin_splitting_meV": 0, "conduction_spin_splitting_coefficient_α_eV_Å": "under 0.05"}, "ground_state": {"method": "r²SCAN", "program": "dft", "energy_above_hull_meV_per_atom": 0, "magnetic_order": "none"}, "notes_on_the_results": {"notes": ["Without the coupling, neither edge is a threefold level that lies clear of the other bands, so no split-off energy is given.", "Spins at the valence edge: the band's two branches lie 6.8 meV apart. The edge lies 0.059 Å⁻¹ from the zone-boundary point k = (0, 1, 0.5), where time reversal makes them meet, and 1.6 meV higher than the band there. Near that point they part by 2αk, with a linear coefficient α of 0.06 eV Å along [1 0 0] and next to nothing across it. The spins keep mostly to one axis, along [0 1 0]. Their component along it makes up 98% of their squared length, with each direction of k weighted by its splitting squared. Rashba's pattern makes up 37% of the spins' squared length, with the same weights.", "Spins at the conduction edge: the band's two branches lie within 1 meV of each other. Near Γ they have no splitting that is linear in k, or one with a coefficient under 0.05 eV Å. The fit gives about 0.014, which is too small to be resolved here."]}, "run_times": {"this_property": ["r²SCAN+SOC single point with band energies (24 atoms, 24 k-points, with a search for the band edges over many further k-points): 6.0 min on 16 vCPUs (AMD EPYC)."]}}